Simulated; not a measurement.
{"formula": "GeAs4Se7", "space_group": "P-3m1", "property": "lattice thermal conductivity", "of": {"temperature_K": 300}, "method": {"name": "harmonic phonons by finite displacements in r²SCAN+rVV10", "program": "Our DFT code for the forces and phonopy 4.13 for the interpolation, with our own scripts for the force constants and sums", "known_error": "In our tests of r²SCAN, 11 of 136 crystals with a measured structure had an imaginary mode, and in 7 crystals whose lowest mode was at 20i to 73i cm⁻¹, VASP's lay within 9 cm⁻¹ of it."}, "caution": "Some of these results are doubtful; see the notes after them.", "values": {"conductivity_W_per_m_K": null}, "structure": {"cell": {"a": 3.799, "c": 21.958}, "sites": [["Ge", "1a", 0, 0, 0], ["As", "2d", "1/3", "2/3", 0.1562], ["As", "2d", "1/3", "2/3", 0.4207], ["Se", "1b", 0, 0, 0.5], ["Se", "2c", 0, 0, 0.2211], ["Se", "2d", "1/3", "2/3", 0.6451], ["Se", "2d", "1/3", "2/3", 0.9245]], "relaxed_in": "r²SCAN+rVV10", "starting_structure": "a calculated one from the Alexandria database"}, "ground_state": {"method": "r²SCAN+rVV10", "program": "our DFT code", "energy_above_hull_meV_per_atom": 59, "magnetic_order": "none"}, "notes_on_the_results": {"notes": ["No conductivity was calculated, since the Boltzmann equation needs every phonon to be real.", "There are imaginary modes at 4 of the 4 wavevectors that were calculated. The lowest calculated mode is 59i cm⁻¹ at M. It has 88% of its kinetic energy on As, and moves the atoms mostly along c. As moves furthest. So the crystal would distort at 0 K, unless zero-point motion prevents it. Heat can make such a structure stable, which harmonic phonons can't show.", "The remaining notes are on the crystal's structure and ground state.", "At its size, the gap in r²SCAN+rVV10 is typically 20 to 40% too narrow, by our tests, and can be under half the real one."]}, "run_times": {"this_property": ["Our DFT code, r²SCAN+rVV10 single point, 48 runs: from 9 s (12 atoms, 288 k-points) to 2.1 min (24 atoms, 144 k-points) on 16 vCPUs (AMD EPYC), summing to 50 min.", "Our DFT code, r²SCAN DFPT permittivity and Born charges with their ground state (12 atoms, 200 k-points, 1,600-point k-mesh for the density and further k-points of its own for the field's response): 2.5 min on 16 vCPUs (AMD EPYC).", "phonopy, phonon spectrum and thermal properties from given force constants (12 atoms): 4 s on 4 vCPUs (AMD EPYC).", "phonopy, phonon density of states from given force constants (12 atoms): 3 s on 4 vCPUs (AMD EPYC).", "Together these used 14 vCPU-hours."]}}